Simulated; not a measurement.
{"material": "amorphous Zn₄₂Ga₃₀Sn₁₄W₁₄ oxide", "nominal_atomic_percent": {"Ga": 11.67, "O": 61.09, "Sn": 5.45, "W": 5.45, "Zn": 16.34}, "how_its_cells_were_made": "The learned potential PET-MAD-S 1.6 cooled 6 melts of about 102 atoms (starting temperature 2800 to 3400 K) at 62 to 74 K/ps, with its pressure corrected to DFT's, to 45% of their starting temperature, and then to 300 K in a few ps. VASP, in r²SCAN+rVV10 without spin, then relaxed each glass's atoms and volume at 0 K. Springs kept the hot anions from pairing. So fast a quench leaves more disorder than a real glass has, and the composition may really crystallise or unmix.", "cells": 6, "density": {"method": "The volume that VASP's r²SCAN+rVV10 gave after the learned potential's quench.", "known_error": "It was 4% from the measured density (root mean square) in 45 oxide glasses and dense films.", "g_per_cm3": 5.97}, "thermal_conductivity": {"method": "Calculated by the harmonic theory of Allen and Feldman, in r²SCAN+rVV10 without spin, by our plane-wave PAW DFT code. That relaxed each cell's atoms again at its volume, to 0.003 eV/Å, and found its force constants by perturbation theory, at 500 eV and Γ. They were interpolated to 4×4×4 wavevectors, with the long-ranged forces of the Born charges. A mode's diffusivity sums its couplings to the others by the heat flux, and we gave that sum's delta function a Gaussian's standard deviation of 0.98 to 1 meV, which is four spacings of the lower half of the modes. The modes have Bose–Einstein statistics, and the structure is frozen at every temperature. Anharmonicity, the long free paths of sound waves, any electrons' heat and a film's interfaces are left out.", "known_error": "It usually reads low, and it failed its check on films. For about 55 bulk oxide glasses at room temperature, it gave a median 0.8 of the measured value, and 0.65 to 1.1 for eight in ten. About a quarter of those were measured as diffusivities, which we multiplied by our own heat capacities. For 19 oxide and nitride films the median was 0.8 too, but that range was 0.5 to 1.6, and it predicted the changes between one laboratory's films no better than assuming none. In–Zn and In–Ga–Zn oxides read 0.45 to 0.75, and no oxide of Hf or Zr could be checked. Other temperatures are nearly unchecked, and the cold values can be much lower still, as Si₃N₄'s was at 100 K.", "numerical_tests": "In tests on three to fourteen oxide cells each, other k-points, a higher cutoff or HSE06 moved the value at 300 K by under 2%. Twice the atoms moved Al₂O₃'s by 2%, and SiO₂'s by −1 ± 8%. VASP's force constants, with our own sum, agreed within 3% in two cells.", "cautions": ["Some of these results are doubtful; see the notes after them."], "at_300_k_w_per_m_k": 0.707, "its_standard_error_over_the_cells": 0.02, "by_cell_at_300_k_w_per_m_k": {"1": 0.688, "2": 0.691, "3": 0.687, "4": 0.653, "5": 0.765, "6": 0.757}, "thermal_diffusivity_at_300_k_mm2_per_s": 0.282, "by_temperature_w_per_m_k": {"100 K": 0.406, "150 K": 0.529, "200 K": 0.611, "250 K": 0.667, "300 K": 0.707, "400 K": 0.756, "500 K": 0.783, "600 K": 0.799}, "notes_on_the_results": {"cautions": ["In cell 2, some interpolated modes away from Γ are imaginary, and are left out."]}}, "minimum_thermal_conductivity": {"method": "Cahill and Pohl's formula, for comparison, with the speeds of sound from Voigt's averages of VASP's r²SCAN+rVV10 elastic constants. For those a learned potential proposed how the ions follow a strain.", "known_error": "For about 75 oxides and nitrides, the value at 300 K was a median 1.0 times the measured one, and 0.7 to 1.6 for eight in ten. Such cells' Young's moduli average about a fifth under the measured ones, so the speeds are probably a tenth low.", "longitudinal_and_transverse_speeds_km_per_s": [4.67, 2.41], "at_300_k_w_per_m_k": 0.89, "at_high_temperature_w_per_m_k": 0.98}, "thermodynamics": {"method": "Our harmonic sums over the same r²SCAN+rVV10 modes of our DFT code, at constant volume.", "known_error": "They weren't checked against measurements. They leave out anharmonicity, expansion, the glass transition and the configurational entropy.", "heat_capacity_j_per_g_k": {"100 K": 0.191, "150 K": 0.274, "200 K": 0.337, "250 K": 0.385, "300 K": 0.42, "400 K": 0.467, "500 K": 0.493, "600 K": 0.51}, "vibrational_entropy_at_300_k_j_per_k_and_mole_of_atoms": 21.2, "zero_point_energy_mev_per_atom": 67.2}, "vibrations": {"method": "Our sums over the same harmonic r²SCAN+rVV10 modes and Allen–Feldman diffusivities of our DFT code, with the cells pooled. A participation ratio is 1 where all atoms share a mode's energy equally.", "known_error": "They weren't checked against measurements. In four cells of various glasses, VASP's wavenumbers agreed within about 5 cm⁻¹ (root mean square). So small a cell describes the lowest band poorly, and overstates a localised mode's participation ratio.", "columns": ["per cent of the modes", "their mean diffusivity in mm²/s", "per cent of the conductivity at 300 K", "their mean participation ratio at Γ", "per cent of the infrared intensity at Γ, by the Born charges of every cell"], "by_wavenumber_per_cm": {"0 to 100": [11.3, 0.465, 24.3, 0.26, 1.2], "100 to 200": [20.9, 0.348, 32.6, 0.36, 5.4], "200 to 300": [16.6, 0.267, 18.4, 0.39, 10.5], "300 to 400": [12.6, 0.199, 9.3, 0.31, 15.6], "400 to 500": [10.3, 0.173, 5.7, 0.2, 17.7], "500 to 600": [9.8, 0.182, 4.9, 0.18, 18.0], "600 to 700": [7.7, 0.174, 3.0, 0.13, 12.0], "700 to 800": [5.8, 0.125, 1.3, 0.1, 9.3], "800 to 900": [3.1, 0.109, 0.5, 0.06, 7.6], "900 to 1000": [1.9, 0.023, 0.0, 0.03, 2.6], "1000 to 1100": [0.1, 0.001, 0.0, 0.02, 0.0]}}, "dielectric_response": {"method": "Perturbation theory in r²SCAN+rVV10 by our DFT code, on a shifted 2×2×2 mesh, with the ions' part from the harmonic modes at Γ. One soft mode can dominate that part in a cell, so these are medians over every cell.", "known_error": "These weren't themselves checked against measurements. In 356 oxide cells both constants were a median 2% above those of a method in VASP, whose static constant erred by about 25% against measured oxides. That one was 1.6 to 1.8 times too high for five of nine films with much La or Zr, and only 0.4 to 0.6 of the four highest measured constants, those of Nb₂O₅, SrTa₂O₆, LaLuO₃ and a bismuth borate.", "electronic_dielectric_constant": 3.88, "static_dielectric_constant": 14.6, "mean_born_charges_e": {"Ga": 3.05, "O": -2.0, "Sn": 3.98, "W": 5.33, "Zn": 2.22}}, "run_times": ["r²SCAN+rVV10 relaxation, perturbation theory with a field and Allen–Feldman sums in our DFT code, 6 runs (100 to 103 atoms): 567 to 765 s each on 16 vCPUs (AMD EPYC)."]}